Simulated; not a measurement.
{"formula": "C3H6MnN4O4", "space_group": "Pca2_1", "property": "magnetic ground state among collinear orders", "method": {"name": "r²SCAN+rVV10", "program": "dft", "known_error": "On insulators without a U in our tests, it told rightly whether a magnet has a net moment or is an antiferromagnet in 124 of 135, missed measured ordered moments by 0.4 μB on average, and gave an order to 9 of 22 that really have none. Its competing phases and elements may have used any of our builds. Put on one zero, their energies agreed within 0.13 meV per atom in nine of ten, but about one magnetic run in fifty ended in another state."}, "notes": ["The moments are spins alone, and a site's is that within a sphere whose radius is about 0.4 of its atom's shortest bond.", "Without a U, the gap in r²SCAN+rVV10 of a compound with moments on an open d shell can be several times too narrow."], "caution": "Some of these results are doubtful; see the notes after them.", "values": {"magnetic_order": "antiferromagnetic", "kind_of_order_is_decided_in_this_method": true, "net_moment_μB_per_formula_unit": 0.0, "site_moments_μB": {"Mn": [4.2, -4.2]}, "list_of_orders": [{"order": "the ground state's order (spins opposed in none of the Mn–Mn pairs at 5.47 Å, all at 5.92 Å and all at 6.40 Å)", "energy_meV_per_magnetic_atom": -5.0}, {"order": "spins opposed in half of the Mn–Mn pairs at 5.47 Å, half at 5.92 Å and all at 6.40 Å", "energy_meV_per_magnetic_atom": -4.9}, {"order": "spins opposed in all of the Mn–Mn pairs at 5.47 Å, none at 5.92 Å and all at 6.40 Å", "energy_meV_per_magnetic_atom": -4.8}, {"order": "spins opposed in all of the Mn–Mn pairs at 5.47 Å, all at 5.92 Å and none at 6.40 Å", "energy_meV_per_magnetic_atom": -2.7}, {"order": "parallel spins", "energy_meV_per_magnetic_atom": 0}]}, "structure": {"cell": {"a": 9.741, "b": 8.371, "c": 8.108}, "sites": [["Mn", "4a", 0.0617, 0.2474, 0], ["C", "4a", 0.1849, 0.9913, 0.4661], ["C", "4a", 0.2477, 0.7021, 0.423], ["C", "4a", 0.2496, 0.8667, 0.855], ["O", "4a", 0.0442, 0.2464, 0.7287], ["O", "4a", 0.0657, 0.9675, 0.5217], ["O", "4a", 0.0718, 0.2669, 0.2626], ["O", "4a", 0.2506, 0.1179, 0.4949], ["N", "4a", 0.1413, 0.632, 0.4984], ["N", "4a", 0.1465, 0.6021, 0.9146], ["N", "4a", 0.1836, 0.4852, 0.5371], ["N", "4a", 0.1899, 0.468, 0.986], ["H", "4a", 0.0018, 0.3299, 0.3241], ["H", "4a", 0.0546, 0.1497, 0.6622], ["H", "4a", 0.0903, 0.3306, 0.6645], ["H", "4a", 0.1486, 0.2498, 0.3362], ["H", "4a", 0.1442, 0.8998, 0.8265], ["H", "4a", 0.1907, 0.8682, 0.2403]], "relaxed_in": "r²SCAN+rVV10", "starting_structure": "a measured one from the Crystallography Open Database"}, "ground_state": {"method": "r²SCAN+rVV10", "program": "dft", "energy_above_hull_meV_per_atom": 175}, "notes_on_the_results": {"notes": ["By their coarse meshes of k-points, the list's energies can be several meV off.", "Spins are parallel out to 5.47 Å, and opposed in all of the Mn–Mn pairs at 5.92 Å and in all at 5.98 Å. The spins form alternating (010) layers, 4.2 Å apart.", "This is the lowest state found from 13 collinear starts. The list's distances and energies, per Mn, are from rougher runs with fewer k-points, on the structure relaxed from parallel spins. With the two compared states relaxed and with the full k-points, this state lies 5.0 meV per Mn below parallel spins. In rougher runs, whose k-points may differ, another magnetic order lies only 2.5 meV per Mn above the one that is given, and has a gap in r²SCAN+rVV10 that is about 0.3 eV narrower. The list leaves out further states, from −2.7 up."]}}